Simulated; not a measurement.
{"formula": "Eu2Os3B5", "space_group": "C2", "property": "altermagnetism and spin splitting", "method": {"name": "r²SCAN", "program": "dft", "known_error": "Its classing of a given order agreed with a second analysis for all 137 antiferromagnets in our tests, so it is as sure as the calculated order and structure."}, "notes": ["In the calculated order, spins are opposed in all of the Eu–Eu pairs at 3.64 Å and in none at 3.72 Å. The real crystal's pattern can be another.", "The values leave out spin–orbit coupling.", "The remaining notes are on the crystal's structure and ground state.", "r²SCAN puts Eu's filled 4f levels too high, which narrows the gap of a compound of divalent Eu or closes it, and its volume can be 5% too small. It also binds trivalent Eu too weakly, by about 0.6 eV for each Eu atom beyond its usual error, in our test against measurement.", "r²SCAN can choose the wrong magnetic order in a metal."], "values": {"is_altermagnet": false, "largest_spin_moment_within_a_sphere_μB": 6.61, "best_other_order_less_best_altermagnet_meV_per_magnetic_atom": -22}, "structure": {"cell": {"a": 10.685, "b": 4.059, "c": 8.054, "beta": 125.23}, "sites": [["Eu", "4c", 0.165, 0, 0.7648], ["Os", "2a", 0, 0.2157, 0], ["Os", "4c", 0.1326, 0.4848, 0.4042], ["B", "2b", 0, 0.4946, 0.5], ["B", "4c", 0.0259, 0.7223, 0.12], ["B", "4c", 0.1456, 0.0011, 0.3129]], "relaxed_in": "r²SCAN", "starting_structure": "a measured one from the Crystallography Open Database"}, "ground_state": {"method": "r²SCAN", "program": "dft", "energy_above_hull_meV_per_atom": 0, "magnetic_order": "antiferromagnetic"}, "notes_on_the_results": {"notes": ["It isn't an altermagnet, since a translation takes one spin's atoms to the other's, which makes the two spins' bands the same at every k-point. Of the orders that were searched, the best altermagnet lies 22 meV per Eu higher. That compares the best order of each sort on the structure and k-points of the search's rougher runs, and so leaves out what each gains by relaxing.", "The remaining notes are on the crystal's structure and ground state.", "Spin–orbit coupling takes the ground state's density of states at the Fermi level from 0.57 to 0.70 per eV per atom."]}}